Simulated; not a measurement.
{"formula": "Sc2Au2Sn", "space_group": "P4/mbm", "property": "shifts of the vibrations at Γ with pressure", "method": {"name": "harmonic modes at Γ, from force constants by perturbation theory in r²SCAN, in cells with 2% less and more volume, with the shape and atoms relaxed", "program": "The DFT code, with our own scripts for the modes and their slopes", "known_error": "In our only test on a metal, Sb, the slope was nearly twice the measured one, while in 14 insulators without moments, half of 62 measured slopes, all under 10 cm⁻¹ per GPa, were met within 0.4."}, "notes": ["A Grüneisen parameter is −d ln ν/d ln V, and a slope is that times the frequency over the bulk modulus, both at zero pressure and 0 K.", "In our tests, two codes' Grüneisen parameters differed by up to 0.15 for lines above 170 cm⁻¹, and mostly by up to 0.4 for those from 90 to 150, and none under 90 was compared. For a line near 90 cm⁻¹ that pressure softens fast, they were −5.9 and −4.4.", "In our tests on 20 non-magnetic metals in r²SCAN, 1.5 times the k-points along each axis changed the highest line's Grüneisen parameter by 3% or less in 18, and by 10 and 14% in the other two.", "The k-points can move a metal's low modes far: in our tests a denser mesh raised one by half in one metal, and made a large imaginary one real in another.", "The values leave out spin–orbit coupling.", "The remaining notes are on the crystal's structure and ground state.", "A real form can lie above another if it is made at high pressure or temperature. DFT can also misrank two forms, as r²SCAN puts rutile above anatase, and hcp Co above bcc."], "caution": "Some of these results are doubtful; see the notes after them.", "structure": {"cell": {"a": 7.608, "c": 3.516}, "sites": [["Sc", "4g", 0.1671, 0.6671, 0], ["Au", "4h", 0.3701, 0.8701, 0.5], ["Sn", "2b", 0, 0, 0.5]], "relaxed_in": "r²SCAN", "starting_structure": "a calculated one from the Materials Project"}, "values": {"highest_mode_slope_cm-1_per_GPa": 4.8, "highest_mode_gruneisen_parameter": 2.02, "least_gruneisen_parameter_of_modes_from_50_cm-1": 1.3, "modes": [{"frequency_cm-1": 58, "symmetry": "A1u", "allowed_in": "neither Raman nor infrared", "gruneisen_parameter": 1.9, "slope_cm-1_per_GPa": 1.0, "kinetic_energy_and_motion": "Sn 100%"}, {"frequency_cm-1": 61, "symmetry": "B1g", "allowed_in": "Raman", "gruneisen_parameter": 2.2, "slope_cm-1_per_GPa": 1.3, "kinetic_energy_and_motion": "Au 77%, Sc 23%"}, {"frequency_cm-1": 61, "symmetry": "A2u", "allowed_in": "infrared", "gruneisen_parameter": 2.0, "slope_cm-1_per_GPa": 1.1, "kinetic_energy_and_motion": "Sn 79%, Au 21%"}, {"frequency_cm-1": 65, "symmetry": "Eg", "allowed_in": "Raman", "gruneisen_parameter": 2.7, "slope_cm-1_per_GPa": 1.7, "kinetic_energy_and_motion": "Au 96%"}, {"frequency_cm-1": 71, "symmetry": "A2g", "allowed_in": "neither Raman nor infrared", "gruneisen_parameter": 1.3, "slope_cm-1_per_GPa": 0.9, "kinetic_energy_and_motion": "Au 81%, Sc 19%"}, {"frequency_cm-1": 71, "symmetry": "Eu", "allowed_in": "infrared", "gruneisen_parameter": 2.0, "slope_cm-1_per_GPa": 1.4, "kinetic_energy_and_motion": "Au 52%, Sn 36%"}, {"frequency_cm-1": 79, "symmetry": "B1u", "allowed_in": "neither Raman nor infrared", "gruneisen_parameter": 2.5, "slope_cm-1_per_GPa": 1.9, "kinetic_energy_and_motion": "Au 100%"}, {"frequency_cm-1": 96, "symmetry": "Eu", "allowed_in": "infrared", "gruneisen_parameter": 2.1, "slope_cm-1_per_GPa": 2.0, "kinetic_energy_and_motion": "Sn 50%, Au 40%"}, {"frequency_cm-1": 112, "symmetry": "A1g", "allowed_in": "Raman", "gruneisen_parameter": 1.4, "slope_cm-1_per_GPa": 1.5, "kinetic_energy_and_motion": "Au 84%, Sc 16%"}, {"frequency_cm-1": 122, "symmetry": "Eu", "allowed_in": "infrared", "gruneisen_parameter": 2.2, "slope_cm-1_per_GPa": 2.6, "kinetic_energy_and_motion": "Sn 69%, Au 27%"}, {"frequency_cm-1": 141, "symmetry": "B1g", "allowed_in": "Raman", "gruneisen_parameter": 2.1, "slope_cm-1_per_GPa": 2.9, "kinetic_energy_and_motion": "Sc 77%, Au 23%"}, {"frequency_cm-1": 142, "symmetry": "B2g", "allowed_in": "Raman", "gruneisen_parameter": 1.8, "slope_cm-1_per_GPa": 2.5, "kinetic_energy_and_motion": "Au 100%"}, {"frequency_cm-1": 148, "symmetry": "A2g", "allowed_in": "neither Raman nor infrared", "gruneisen_parameter": 2.5, "slope_cm-1_per_GPa": 3.5, "kinetic_energy_and_motion": "Sc 81%, Au 19%"}, {"frequency_cm-1": 155, "symmetry": "Eu", "allowed_in": "infrared", "gruneisen_parameter": 2.3, "slope_cm-1_per_GPa": 3.5, "kinetic_energy_and_motion": "Sc 70%, Sn 24%"}, {"frequency_cm-1": 170, "symmetry": "Eg", "allowed_in": "Raman", "gruneisen_parameter": 2.56, "slope_cm-1_per_GPa": 4.2, "kinetic_energy_and_motion": "Sc 96%"}, {"frequency_cm-1": 180, "symmetry": "A2u", "allowed_in": "infrared", "gruneisen_parameter": 2.67, "slope_cm-1_per_GPa": 4.6, "kinetic_energy_and_motion": "Sc 85%"}, {"frequency_cm-1": 180, "symmetry": "B1u", "allowed_in": "neither Raman nor infrared", "gruneisen_parameter": 2.2, "slope_cm-1_per_GPa": 3.8, "kinetic_energy_and_motion": "Sc 100%"}, {"frequency_cm-1": 209, "symmetry": "Eu", "allowed_in": "infrared", "gruneisen_parameter": 2.35, "slope_cm-1_per_GPa": 4.7, "kinetic_energy_and_motion": "Sc 89%"}, {"frequency_cm-1": 224, "symmetry": "A1g", "allowed_in": "Raman", "gruneisen_parameter": 2.18, "slope_cm-1_per_GPa": 4.7, "kinetic_energy_and_motion": "Sc 84%, Au 16%"}, {"frequency_cm-1": 245, "symmetry": "B2g", "allowed_in": "Raman", "gruneisen_parameter": 2.02, "slope_cm-1_per_GPa": 4.8, "kinetic_energy_and_motion": "Sc 100%"}], "bulk_modulus_GPa": 104, "percent_change_of_axes_for_1_percent_of_volume": {"a": 0.29, "c": 0.42}}, "ground_state": {"method": "r²SCAN", "program": "dft", "energy_above_hull_meV_per_atom": 50, "magnetic_order": "none"}, "notes_on_the_results": {"notes": ["If it's really a metal, free electrons largely hide the infrared lines.", "Its harmonic spectrum, by frozen waves, has a mode of 55i cm⁻¹ at R, so the crystal may distort at 0 K, and all of this is for the undistorted structure.", "The remaining notes are on the crystal's structure and ground state.", "Another structure of this formula, one from the Materials Project in space group P4_2/mnm, lies 17 meV per atom below the crystal."]}, "run_times": {"this_property": ["r²SCAN relaxation in a fixed cell, 5 runs (10 atoms, 448 k-points): from 7 s (1 step) to 17 s (4 steps) on 16 vCPUs, summing to 54 s.", "r²SCAN DFPT Γ-point phonons with their ground state, 3 runs (10 atoms, 448 k-points): 10 to 19 min each on 16 vCPUs, summing to 41 min.", "Together these used 11 vCPU-hours."]}}